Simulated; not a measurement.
{"formula": "MnFe3P2", "space_group": "Pmc2_1", "property": "orbital make-up of the electronic states", "method": {"name": "r²SCAN, with Löwdin's projections of the states", "program": "our DFT code", "known_error": "In our tests on 61 crystals, our DFT code and VASP agreed within 0.05 eV on a centre and 1 point on a share nine times in ten, but another choice of orbitals often changes a share by 10 to 60% of itself, and typically moves a centre by 0.1 eV, or by 0.3 for an early metal's d and 0.7 for a metal's p."}, "notes": ["Our DFT code projects the states on free atoms' orbitals, made orthogonal by Löwdin's method, and our own script averages over energy, so counts and shares are approximate.", "A shell's centre is the mean energy of the middle 80% of its filled states, over all its element's atoms, and its marks are the means around their 10% and 90% points. Its count includes its share of the bonds, so a formally empty shell has one too.", "Energies are from the Fermi level, and states are counted down to −12 eV, or −17 for P 3p. A shell may have gaps between its marks, so its centre is a mean and needn't be a level. Weight in a distant band can pull a mark far out, and the centre too.", "Densities of states are of both spins, and are converged to about 5%, except beside narrow peaks and in dips. Those at the Fermi level are averaged over about 0.1 eV, so beside a steep edge they take in its tail.", "The rest of the states lies in shells that aren't named, such as most elements' outer s, or in no orbital, as between the atoms. Most metals' empty p shells aren't projected on, so their neighbours' counts and shares take in part of that weight.", "The remaining notes are on the crystal's structure and ground state.", "r²SCAN puts the magnetic metals Cr, Fe and Co too low in energy beside many of their compounds, so one that has been made can seem unstable, most of all where that element is among its competing phases.", "r²SCAN can give a metal moments that are too large, or that the real one lacks, and can choose the wrong order."], "values": {"filled_shells": {"Mn 3d": {"electrons_per_atom": 5.7, "centre_eV": -2.84, "lower_mark_eV": -5.3, "upper_mark_eV": -1.0}, "Fe 3d": {"electrons_per_atom": 6.9, "centre_eV": -2.42, "lower_mark_eV": -5.2, "upper_mark_eV": -0.6}, "P 3p": {"electrons_per_atom": 3.8, "centre_eV": -5.6, "lower_mark_eV": -7.5, "upper_mark_eV": -2.8}}, "states_at_the_fermi_level_per_eV_per_atom": 0.55, "mean_states_per_eV_per_atom_in_ranges_from_the_fermi_level": {"−1.5 to 0 eV": 0.97, "−0.3 to 0 eV": 0.49, "0 to 0.3 eV": 0.55, "0 to 1.5 eV": 0.67}, "shares_at_the_fermi_level_percent": {"Fe 3d": 76, "Mn 3d": 13, "P 3p": 4, "the rest": 6}, "states_at_the_fermi_level_per_eV_per_atom_of_its_element": {"Mn 3d": 0.43, "Fe 3d": 0.84, "P 3p": 0.068}}, "structure": {"cell": {"a": 3.495, "b": 6.593, "c": 5.899}, "sites": [["Mn", "2a", 0, 0.0781, 0], ["Fe", "2a", 0, 0.3158, 0.3706], ["Fe", "2b", 0.5, 0.1871, 0.6709], ["Fe", "2b", 0.5, 0.4229, 0.0435], ["P", "2a", 0, 0.3744, 0.7431], ["P", "2b", 0.5, 0.1243, 0.2986]], "relaxed_in": "r²SCAN", "starting_structure": "a guess, made by putting other elements into another crystal's structure, and relaxing or resizing it with learned potentials"}, "ground_state": {"method": "r²SCAN", "program": "our DFT code", "energy_above_hull_meV_per_atom": 27, "magnetic_order": "ferromagnetic"}, "notes_on_the_results": {"notes": ["Within 1.5 eV of the Fermi level the density of states, per eV and atom and averaged over about 0.1 eV, is highest (1.34) at −1.45 eV. Within 1.5 eV of the Fermi level it is lowest (0.32) at +0.45 eV."]}, "run_times": {"this_property": ["Our DFT code, r²SCAN single point with density of states (12 atoms, 360 k-points, 2,090-point k-mesh for the density of states, spin-polarised): 2.5 min on 16 vCPUs (AMD EPYC)."]}}